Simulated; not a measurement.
{"formula": "V4Ni2P3", "space_group": "Amm2", "property": "Bader charges", "method": {"name": "r²SCAN, with Bader's analysis of the density", "program": "our DFT code", "known_error": "In our tests on over 100 crystals, our DFT code's and VASP's mean charges of an element differed by 0.01 e in the median, and by about 0.3 e at most, in perchlorates, where our DFT code's match a calculation with all the electrons."}, "notes": ["Sites are numbered by element in the order of the structure's list, and are given only where an element's atoms differ by 0.05 e or more.", "A Bader charge is not an oxidation state: in a salt it's usually smaller, and in an alloy it also counts how the atoms share the space.", "Our own script averages the atoms' charges, and gives any maximum of the density on a bond between two like atoms of a non-metal or metalloid to those atoms.", "Electrons between the atoms, as in an electride, count as an atom's unless the density has a maximum there.", "The remaining notes are on the crystal's structure and ground state.", "r²SCAN can give a metal moments that are too large, or that the real one lacks, and can choose the wrong order."], "values": {"mean_charges_e": {"V": 1.04, "Ni": -0.14, "P": -1.28}, "charges_of_unlike_sites_e": {"V1": 1.07, "V2": 0.85, "V3": 1.11, "P1": -1.14, "P2": -1.35}, "mean_basin_volumes_Å3": {"V": 9.7, "Ni": 10.9, "P": 15.6}}, "structure": {"cell": {"a": 3.389, "b": 10.503, "c": 6.044}, "sites": [["V", "2a", 0, 0, 0], ["V", "2b", 0.5, 0, 0.3338], ["V", "4d", 0, 0.1984, 0.377], ["Ni", "4e", 0.5, 0.1305, 0.7073], ["P", "2a", 0, 0, 0.6036], ["P", "4e", 0.5, 0.1693, 0.0724]], "relaxed_in": "r²SCAN", "starting_structure": "a calculated one, made by putting other elements into a structure from the Materials Project or the Crystallography Open Database and relaxing it with the learned potential PET-OMat"}, "ground_state": {"method": "r²SCAN", "program": "our DFT code", "energy_above_hull_meV_per_atom": 12, "magnetic_order": "antiferromagnetic"}, "run_times": {"this_property": ["Our DFT code, r²SCAN single point with Bader charges (18 atoms, 432 k-points, spin-polarised): 72 s on 16 vCPUs (AMD EPYC)."]}}